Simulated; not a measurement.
{"formula": "SrTmCuSe3", "space_group": "Cmcm", "property": "refractive index and optical absorption", "method": {"name": "r²SCAN by independent particles, moved to HSE06's gap, without excitons, local fields, phonons or spin–orbit coupling", "program": "our DFT code", "known_error": "We have no test with 4f electrons held in the core, and in our tests on 54 other crystals with direct gaps over 1.2 eV, it missed the refractive index measured below the gap by 3% on average."}, "notes": ["The 4f electrons of Tm are held in the core, so every transition from or to them is missing, and the real crystal can absorb light below these onsets.", "The onsets share the error of HSE06's gap. In our tests on 80 compounds of Cu or Ag, HSE06 missed the measured gap by 0.35 eV on average, and was usually too narrow.", "Coordinates of k are in the reciprocal axes of the conventional cell.", "The remaining notes are on the crystal's structure and ground state.", "Tm is calculated as trivalent, with its 4f electrons held in the core, so their moment and levels are left out. Its PAW file is pslibrary's, regenerated with an added f projector that was set by agreement with VASP.", "Tm's empty 4f level may really lie below the conduction band, and narrow the gap.", "r²SCAN puts Cu's and Ag's filled d levels too high, so such a compound's gap is typically 0.6 to 1.1 eV too narrow, and can close."], "structure": {"cell": {"a": 4.055, "b": 13.528, "c": 10.473}, "sites": [["Sr", "4c", 0, 0.2486, 0.25], ["Tm", "4a", 0, 0, 0], ["Cu", "4c", 0, 0.5282, 0.25], ["Se", "4c", 0, 0.9228, 0.25], ["Se", "8f", 0, 0.363, 0.5644]], "relaxed_in": "r²SCAN", "starting_structure": "a calculated one from the Alexandria database"}, "values": {"refractive_index_at_long_wavelengths": 2.55, "electronic_permittivity": 6.49, "refractive_index_at_589_nm": 2.74, "refractive_index_at_589_nm_by_polarisation": {"along a": 2.77, "along b": 2.68, "along c": 2.76}, "birefringence_at_long_wavelengths": 0.071, "birefringence_at_589_nm": 0.089, "abbe_number": null, "onset_of_direct_absorption_at_1_per_μm_eV": 2.69, "onset_above_band_gap_eV": 0.76, "onset_of_direct_absorption_at_10_per_μm_eV": 3.68, "direct_absorption_at_589_nm_per_μm": 0, "efficiency_of_an_ideal_solar_cell_0.5_μm_thick_by_direct_absorption_percent": 8.6}, "ground_state": {"method": "r²SCAN", "program": "our DFT code", "energy_above_hull_meV_per_atom": 0, "magnetic_order_without_4f_moments": "none"}, "notes_on_the_results": {"notes": ["Every transition is moved up by 0.58 eV, which makes the least direct gap 2.16 eV, as in HSE06. The band gap in HSE06 is 1.93 eV, and without phonons nothing is absorbed between the two.", "The transition across r²SCAN's least direct gap, at the zone-boundary point k = (0, 1, 0), is forbidden or nearly so: its Kane energy 2|p|²/m is under 0.01 eV. The first transition at that point whose mean Kane energy is 1 eV or more lies 1.65 eV higher.", "Direct absorption that is under 1 per μm, but can still matter in a thick piece, begins at the least direct gap of 2.16 eV.", "Some polarisation reaches 1 per μm at 2.45 eV, and at 2.96 eV all of them do, a spread of 0.51 eV. By axis, it is first reached at 2.45 eV along a, 2.68 eV along b and 2.96 eV along c.", "Up to 9 eV, the mean ε₂, smoothed by 0.1 eV, has peaks of 12 at 4.2 eV and 8.7 at 7.4 eV.", "The mean index rises by 0.1782 from 656 to 486 nm, for an Abbe number of 9.8, which doesn't count, since the crystal absorbs at or near those wavelengths.", "Sunlight (AM1.5G) offers 16.3 mA/cm² above the band gap of 1.93 eV, of which a film 500 nm thick on a mirror, with no reflection at its front, absorbs 5.9 by direct transitions. With only the radiative loss of a perfect absorber with that gap, a film's efficiency would be 8.6%."]}, "run_times": {"this_property": ["Our DFT code, HSE06 single point with band energies (12 atoms, 81 k-points, bands at 3 k-points): 3.9 min on 16 vCPUs (Intel Xeon).", "Our DFT code, r²SCAN single point with independent-particle optics (12 atoms, 81 k-points, 162 bands, k·p interpolation between the k-points): 3.1 min on 4 vCPUs (Intel Xeon).", "Our DFT code, r²SCAN single point with independent-particle optics (12 atoms, 81 k-points, 1 k-point for the optics, 41 empty bands): 48 s on 4 vCPUs (Intel Xeon).", "Together these used 79 vCPU-minutes."]}}